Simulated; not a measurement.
{"material": "CaHfO₃/LaGaO₃ on SrTiO₃(001)", "family": "junctions of perovskite oxides", "design": {"substrate": "SrTiO3", "face": "001", "first": "CaHfO3", "second": "LaGaO3"}, "junction": "CaHfO₃/LaGaO₃ on SrTiO₃(001)", "structure": "perovskite", "substrate": "SrTiO₃", "face": "(001)", "method": {"program": "dft", "version": "0.2.0 for most permittivities and relaxations of superlattices", "settings": "PAW at 520 eV. Each layer is relaxed in r²SCAN as a strained bulk crystal. Its band edges are those of a dielectric-dependent hybrid, which is PBE0 with its share of exact exchange set once to the inverse of the layer's electronic permittivity in r²SCAN. r²SCAN adds the shifts from a finer k-mesh and from spin–orbit coupling. The potentials at the atoms of an r²SCAN superlattice line up the two layers, whose middles are held while the interfaces relax, and the barriers are the mean of its two interfaces'."}, "check_against_measurements": {"summary": "The barrier for holes was compared with five measured junctions (Schafranek et al., 2011; Treske et al., 2015; Baniecki et al., 2017; Kim et al., 2019; Hoffmann et al., 2026), which are too few for a verdict. Two of the five are photoemission values that their authors think 0.3 and 0.4 eV too small, and two more junctions were left out since laboratories disagree. Its mean error was 0.58 eV in a value, more than the measured values' mean size of 0.34 eV, and 0.43 eV in a change between two junctions, which beats predicting no change (0.73 eV) only through one of the five. Two barriers calculated as 1.1 eV were measured as 0.16 and 0.30 eV, and one calculated as −0.54 eV as 0.15 eV. HSE06, which hadn't been chosen beforehand, did better on the same five, with 0.37 eV in a value and 0.16 eV in a change. The barrier for electrons did worse than predicting no change, with a mean error of 1.2 eV on six junctions, whose values were derived from valence offsets and gaps, or from tunnelling fits that their authors call underestimates (Kim et al., 2017 and 2019; Cho et al., 2021). Alloys and the gaps are unchecked.", "properties": {"barrier for holes": {"bar": "missed, with too few cases, an error in a change of 0.43 eV, against a bar of 0.35 and 0.73 for predicting no change, and an error in a value of 0.58 eV, against a bar of 0.17", "least_change_taken_as_resolved": "0.75 eV"}}, "failed": {"barrier for electrons": "an error in a change of 0.83 eV, against a bar of 0.13 and 0.27 for predicting no change"}}, "warnings": "An alloy is one small ordered cell, the interfaces are undoped, and the atoms don't vibrate. Whether a layer could be grown, or would relax its strain, separate or take another structure, is untested. Each bulk layer keeps a centre of inversion, so a ferroelectric is calculated unpolarised. The superlattice's free planes can polarise. In five junctions with a titanate, barring their moves in the plane changed the r²SCAN line-up by up to 0.05 eV. Relaxed in the DFT code's r²SCAN, eleven alloys' lattice constants lay from 0.1% below to 0.8% above the interpolated ones, so an alloy's strains can be out by that much. Two B cations in equal amounts are in rock-salt order, whose gap may be far from a random alloy's. The layers share an AO plane at one interface and a BO₂ plane at the other, and the barriers are the mean of the two. Those planes leave no charge even where the cations' valences differ, so any electron gas is left out.", "definitions": "The barrier for electrons is the second layer's conduction edge less the first's, and that for holes is the first's valence edge less the second's. Of the four methods, the last is the result, and the only one that the check against measurements speaks of. The substrate only sets the lattice in the plane. Strain is positive under tension, against a lattice that in an alloy is interpolated linearly between calculated ones.", "barriers_from_the_first_layer_into_the_second_eV": {"r²SCAN": {"electrons": -0.452, "holes": -0.118}, "HSE06": {"electrons": -0.564, "holes": -0.112}, "dielectric-dependent hybrid": {"electrons": -0.707, "holes": -0.277}, "that hybrid with spin–orbit coupling": {"electrons": -0.68, "holes": -0.255}}, "calculated_alignment": "straddling (type I)", "layers": [{"material": "CaHfO₃", "is_an_ordered_model_of_an_alloy": false, "strains_along_the_cell_vectors_in_the_plane_percent": [-2.07, -2.07], "principal_strains_in_the_plane_percent": [-2.07, -2.07], "strain_along_the_growth_percent": 1.29, "mean_bonds_A": {"Hf–O": 2.067}, "mean_B_O_B_angles_degrees": {"in the plane": 144.8, "across the plane": 147.7}, "electronic_permittivity_r2scan": 4.1, "share_of_exact_exchange": 0.244, "orbitals_of_the_edges_r2scan": {"valence": {"O 2p": 0.979, "Hf 5p": 0.008, "Hf 4f": 0.01}, "conduction": {"O 2p": 0.039, "Hf 5d": 0.961}}, "gap_eV": {"r²SCAN": 4.928, "HSE06": 6.066, "dielectric-dependent hybrid": 6.76, "that hybrid with spin–orbit coupling": 6.712}, "structure_before_relaxing_A": {"symbols": ["O", "O", "O", "O", "O", "O", "O", "O", "O", "O", "O", "O", "Hf", "Hf", "Hf", "Hf", "Ca", "Ca", "Ca", "Ca"], "cell": [[5.524, 0.0, 0.0], [0.0, 5.524, 0.0], [0.0, 0.0, 8.077948]], "positions": [[1.2429, 1.5191, -0.201963], [4.0049, 1.2429, 0.201963], [1.5191, 4.2811, -0.201963], [4.2811, 4.0049, 0.201963], [0.27618, 0.0, 2.019487], [2.48582, 2.762, 2.019487], [1.2429, 1.5191, 4.240937], [4.0049, 1.2429, 3.837011], [1.5191, 4.2811, 4.240937], [4.2811, 4.0049, 3.837011], [-0.27618, 0.0, 6.058461], [3.03818, 2.762, 6.058461], [0.0, 0.0, 0.0], [2.762, 2.762, 0.0], [0.0, 0.0, 4.038974], [2.762, 2.762, 4.038974], [2.762, 0.0, 2.019487], [0.0, 2.762, 2.019487], [2.762, 0.0, 6.058461], [0.0, 2.762, 6.058461]]}, "structure_after_relaxing_A": {"symbols": ["O", "O", "O", "O", "O", "O", "O", "O", "O", "O", "O", "O", "Hf", "Hf", "Hf", "Hf", "Ca", "Ca", "Ca", "Ca"], "cell": [[5.524, 0.0, 0.0], [0.0, 5.524, 0.0], [0.0, 0.0, 8.079605]], "positions": [[1.069618, 1.689162, 7.64146], [3.831618, 1.072838, 0.438145], [1.692382, 4.451162, 7.64146], [4.454382, 3.834838, 0.438145], [0.550445, 0.196081, 2.019901], [2.211555, 2.958081, 2.019901], [1.069618, 1.689162, 4.477948], [3.831618, 1.072838, 3.601658], [1.692382, 4.451162, 4.477948], [4.454382, 3.834838, 3.601658], [4.973555, -0.196081, 6.059704], [3.312445, 2.565919, 6.059704], [-0.0, -0.0, -0.0], [2.762, 2.762, -0.0], [0.0, -0.0, 4.039803], [2.762, 2.762, 4.039803], [2.818303, -0.25566, 2.019901], [-0.056303, 2.50634, 2.019901], [2.705697, 0.25566, 6.059704], [0.056303, 3.01766, 6.059704]]}}, {"material": "LaGaO₃", "is_an_ordered_model_of_an_alloy": false, "strains_along_the_cell_vectors_in_the_plane_percent": [0.27, 0.27], "principal_strains_in_the_plane_percent": [0.27, 0.27], "strain_along_the_growth_percent": -0.28, "mean_bonds_A": {"Ga–O": 1.982}, "mean_B_O_B_angles_degrees": {"in the plane": 160.0, "across the plane": 157.4}, "electronic_permittivity_r2scan": 4.63, "share_of_exact_exchange": 0.216, "orbitals_of_the_edges_r2scan": {"valence": {"O 2p": 0.932, "La 5p": 0.015, "La 5d": 0.04, "La 4f": 0.008}, "conduction": {"O 2s": 0.251, "O 2p": 0.09, "Ga 4s": 0.512, "La 5s": 0.013, "La 6s": 0.073, "La 5d": 0.052, "La 4f": 0.009}}, "gap_eV": {"r²SCAN": 4.358, "HSE06": 5.389, "dielectric-dependent hybrid": 5.776, "that hybrid with spin–orbit coupling": 5.777}, "structure_before_relaxing_A": {"symbols": ["O", "O", "O", "O", "O", "O", "O", "O", "O", "O", "O", "O", "Ga", "Ga", "Ga", "Ga", "La", "La", "La", "La"], "cell": [[5.524, 0.0, 0.0], [0.0, 5.524, 0.0], [0.0, 0.0, 7.777301]], "positions": [[1.2429, 1.5191, -0.194455], [4.0049, 1.2429, 0.194455], [1.5191, 4.2811, -0.194455], [4.2811, 4.0049, 0.194455], [0.276168, 0.0, 1.944325], [2.485832, 2.762, 1.944325], [1.2429, 1.5191, 4.083106], [4.0049, 1.2429, 3.694196], [1.5191, 4.2811, 4.083106], [4.2811, 4.0049, 3.694196], [-0.276168, 0.0, 5.832976], [3.038168, 2.762, 5.832976], [0.0, 0.0, 0.0], [2.762, 2.762, 0.0], [0.0, 0.0, 3.888651], [2.762, 2.762, 3.888651], [2.762, 0.0, 1.944325], [0.0, 2.762, 1.944325], [2.762, 0.0, 5.832976], [0.0, 2.762, 5.832976]]}, "structure_after_relaxing_A": {"symbols": ["O", "O", "O", "O", "O", "O", "O", "O", "O", "O", "O", "O", "Ga", "Ga", "Ga", "Ga", "La", "La", "La", "La"], "cell": [[5.524, 0.0, 0.0], [0.0, 5.524, 0.0], [0.0, 0.0, 7.768151]], "positions": [[1.249102, 1.516124, 7.479342], [4.011102, 1.245876, 0.288809], [1.512898, 4.278124, 7.479342], [4.274898, 4.007876, 0.288809], [0.384251, 0.051706, 1.942038], [2.377749, 2.813706, 1.942038], [1.249102, 1.516124, 4.172884], [4.011102, 1.245876, 3.595267], [1.512898, 4.278124, 4.172884], [4.274898, 4.007876, 3.595267], [5.139749, -0.051706, 5.826113], [3.146251, 2.710294, 5.826113], [0.0, -0.0, 0.0], [2.762, 2.762, 0.0], [0.0, -0.0, 3.884075], [2.762, 2.762, 3.884075], [2.792411, -0.119571, 1.942038], [-0.030411, 2.642429, 1.942038], [2.731589, 0.119571, 5.826113], [0.030411, 2.881571, 5.826113]]}}], "superlattice": {"thicknesses_A": {"CaHfO₃": 22.2, "LaGaO₃": 25.2}, "atoms_held": [1, 3, 6, 8, 11, 14, 17, 20, 23, 26, 29, 31, 34, 36, 39, 42, 45, 48, 51, 53, 56, 59, 63, 66, 70, 73, 76, 79, 82, 85, 89, 92, 95, 98, 102, 105, 108, 111, 115, 118], "structure_before_relaxing_A": {"symbols": ["O", "O", "O", "O", "O", "O", "O", "O", "O", "O", "O", "O", "O", "O", "O", "O", "O", "O", "O", "O", "O", "O", "O", "O", "O", "O", "O", "O", "O", "O", "O", "O", "O", "Hf", "Hf", "Hf", "Hf", "Hf", "Hf", "Hf", "Hf", "Hf", "Hf", "Hf", "Ca", "Ca", "Ca", "Ca", "Ca", "Ca", "Ca", "Ca", "Ca", "Ca", "Ca", "O", "O", "O", "O", "O", "O", "O", "O", "O", "O", "O", "O", "O", "O", "O", "O", "O", "O", "O", "O", "O", "O", "O", "O", "O", "O", "O", "O", "O", "O", "O", "O", "O", "O", "O", "O", "O", "O", "O", "Ga", "Ga", "Ga", "Ga", "Ga", "Ga", "Ga", "Ga", "Ga", "Ga", "Ga", "Ga", "Ga", "La", "La", "La", "La", "La", "La", "La", "La", "La", "La", "La", "La", "La"], "cell": [[5.524, 0.0, 0.0], [0.0, 5.524, 0.0], [0.0, 0.0, 47.465405]], "positions": [[1.069618, 1.689162, 47.027259], [1.069618, 1.689162, 7.64146], [1.069618, 1.689162, 15.721065], [3.831618, 1.072838, 8.51775], [3.831618, 1.072838, 16.597355], [1.692382, 4.451162, 47.027259], [1.692382, 4.451162, 7.64146], [1.692382, 4.451162, 15.721065], [4.454382, 3.834838, 8.51775], [4.454382, 3.834838, 16.597355], [0.550445, 0.196081, 2.019901], [0.550445, 0.196081, 10.099506], [0.550445, 0.196081, 18.179111], [2.211555, 2.958081, 2.019901], [2.211555, 2.958081, 10.099506], [2.211555, 2.958081, 18.179111], [1.069618, 1.689162, 4.477948], [1.069618, 1.689162, 12.557553], [1.069618, 1.689162, 20.637158], [3.831618, 1.072838, 3.601658], [3.831618, 1.072838, 11.681263], [3.831618, 1.072838, 19.760868], [1.692382, 4.451162, 4.477948], [1.692382, 4.451162, 12.557553], [1.692382, 4.451162, 20.637158], [4.454382, 3.834838, 3.601658], [4.454382, 3.834838, 11.681263], [4.454382, 3.834838, 19.760868], [4.973555, 5.327919, 6.059704], [4.973555, 5.327919, 14.139309], [3.312445, 2.565919, 6.059704], [3.312445, 2.565919, 14.139309], [3.312445, 2.565919, 22.218914], [0.0, 0.0, -0.0], [0.0, 0.0, 8.079605], [0.0, 0.0, 16.15921], [2.762, 2.762, 8.079605], [2.762, 2.762, 16.15921], [0.0, 0.0, 4.039803], [0.0, 0.0, 12.119408], [0.0, 0.0, 20.199013], [2.762, 2.762, 4.039803], [2.762, 2.762, 12.119408], [2.762, 2.762, 20.199013], [2.818303, 5.26834, 2.019901], [2.818303, 5.26834, 10.099506], [2.818303, 5.26834, 18.179111], [5.467697, 2.50634, 2.019901], [5.467697, 2.50634, 10.099506], [5.467697, 2.50634, 18.179111], [2.705697, 0.25566, 6.059704], [2.705697, 0.25566, 14.139309], [0.056303, 3.01766, 6.059704], [0.056303, 3.01766, 14.139309], [0.056303, 3.01766, 22.218914], [1.249102, 1.516124, 23.872143], [1.249102, 1.516124, 31.640294], [1.249102, 1.516124, 39.408445], [4.011102, 1.245876, 24.449761], [4.011102, 1.245876, 32.217912], [4.011102, 1.245876, 39.986063], [4.011102, 1.245876, 0.288809], [1.512898, 4.278124, 23.872143], [1.512898, 4.278124, 31.640294], [1.512898, 4.278124, 39.408445], [4.274898, 4.007876, 24.449761], [4.274898, 4.007876, 32.217912], [4.274898, 4.007876, 39.986063], [4.274898, 4.007876, 0.288809], [0.384251, 0.051706, 26.10299], [0.384251, 0.051706, 33.871141], [0.384251, 0.051706, 41.639292], [2.377749, 2.813706, 26.10299], [2.377749, 2.813706, 33.871141], [2.377749, 2.813706, 41.639292], [1.249102, 1.516124, 28.333836], [1.249102, 1.516124, 36.101987], [1.249102, 1.516124, 43.870138], [4.011102, 1.245876, 27.756219], [4.011102, 1.245876, 35.52437], [4.011102, 1.245876, 43.292521], [1.512898, 4.278124, 28.333836], [1.512898, 4.278124, 36.101987], [1.512898, 4.278124, 43.870138], [4.274898, 4.007876, 27.756219], [4.274898, 4.007876, 35.52437], [4.274898, 4.007876, 43.292521], [5.139749, 5.472294, 22.218914], [5.139749, 5.472294, 29.987065], [5.139749, 5.472294, 37.755216], [5.139749, 5.472294, 45.523367], [3.146251, 2.710294, 29.987065], [3.146251, 2.710294, 37.755216], [3.146251, 2.710294, 45.523367], [0.0, -0.0, 24.160952], [0.0, -0.0, 31.929103], [0.0, -0.0, 39.697254], [2.762, 2.762, 24.160952], [2.762, 2.762, 31.929103], [2.762, 2.762, 39.697254], [2.762, 2.762, 0.0], [0.0, -0.0, 28.045027], [0.0, -0.0, 35.813178], [0.0, -0.0, 43.581329], [2.762, 2.762, 28.045027], [2.762, 2.762, 35.813178], [2.762, 2.762, 43.581329], [2.792411, 5.404429, 26.10299], [2.792411, 5.404429, 33.871141], [2.792411, 5.404429, 41.639292], [5.493589, 2.642429, 26.10299], [5.493589, 2.642429, 33.871141], [5.493589, 2.642429, 41.639292], [2.731589, 0.119571, 22.218914], [2.731589, 0.119571, 29.987065], [2.731589, 0.119571, 37.755216], [2.731589, 0.119571, 45.523367], [0.030411, 2.881571, 29.987065], [0.030411, 2.881571, 37.755216], [0.030411, 2.881571, 45.523367]]}, "structure_after_relaxing_A": {"symbols": ["O", "O", "O", "O", "O", "O", "O", "O", "O", "O", "O", "O", "O", "O", "O", "O", "O", "O", "O", "O", "O", "O", "O", "O", "O", "O", "O", "O", "O", "O", "O", "O", "O", "Hf", "Hf", "Hf", "Hf", "Hf", "Hf", "Hf", "Hf", "Hf", "Hf", "Hf", "Ca", "Ca", "Ca", "Ca", "Ca", "Ca", "Ca", "Ca", "Ca", "Ca", "Ca", "O", "O", "O", "O", "O", "O", "O", "O", "O", "O", "O", "O", "O", "O", "O", "O", "O", "O", "O", "O", "O", "O", "O", "O", "O", "O", "O", "O", "O", "O", "O", "O", "O", "O", "O", "O", "O", "O", "O", "Ga", "Ga", "Ga", "Ga", "Ga", "Ga", "Ga", "Ga", "Ga", "Ga", "Ga", "Ga", "Ga", "La", "La", "La", "La", "La", "La", "La", "La", "La", "La", "La", "La", "La"], "cell": [[5.524, 0.0, 0.0], [0.0, 5.524, 0.0], [0.0, 0.0, 47.465405]], "positions": [[1.204803, 1.614482, 47.130924], [1.069618, 1.689162, 7.64146], [1.072757, 1.691169, 15.707912], [3.831618, 1.072838, 8.51775], [3.834972, 1.081032, 16.606879], [1.622283, 4.323077, 47.147429], [1.692382, 4.451162, 7.64146], [1.690754, 4.454248, 15.724551], [4.454382, 3.834838, 8.51775], [4.451861, 3.843885, 16.596079], [0.538341, 0.197301, 2.06941], [0.550445, 0.196081, 10.099506], [0.552217, 0.225238, 18.167915], [2.226222, 2.939929, 2.02525], [2.211555, 2.958081, 10.099506], [2.205927, 2.947521, 18.168964], [1.068309, 1.674169, 4.500662], [1.069618, 1.689162, 12.557553], [1.034131, 1.744648, 20.648257], [3.807932, 1.045513, 3.603441], [3.831618, 1.072838, 11.681263], [3.828826, 1.079289, 19.813058], [1.669372, 4.431153, 4.490272], [1.692382, 4.451162, 12.557553], [1.77253, 4.538268, 20.505643], [4.460073, 3.821153, 3.607302], [4.454382, 3.834838, 11.681263], [4.438309, 3.868923, 19.736881], [4.954948, 5.323202, 6.075034], [4.973555, 5.327919, 14.139309], [3.313595, 2.560508, 6.061103], [3.312445, 2.565919, 14.139309], [3.219865, 2.694643, 22.212925], [0.001315, -0.011404, 0.131972], [0.0, 0.0, 8.079605], [-0.001217, 0.007987, 16.151237], [2.762, 2.762, 8.079605], [2.762698, 2.764108, 16.152413], [-0.021498, 0.001731, 4.08346], [0.0, 0.0, 12.119408], [0.019487, 0.000857, 20.17283], [2.754036, 2.755363, 4.024477], [2.762, 2.762, 12.119408], [2.746189, 2.761915, 20.183588], [2.809208, 5.256933, 1.978251], [2.818303, 5.26834, 10.099506], [2.821904, 5.2643, 18.192342], [5.460863, 2.54379, 1.997057], [5.467697, 2.50634, 10.099506], [5.463999, 2.521846, 18.17489], [2.690434, 0.260044, 6.053852], [2.705697, 0.25566, 14.139309], [0.053858, 3.014748, 6.062473], [0.056303, 3.01766, 14.139309], [0.018124, 2.926318, 22.435104], [1.238443, 1.515777, 23.876546], [1.249102, 1.516124, 31.640294], [1.256, 1.516268, 39.408341], [4.002577, 1.223054, 24.458949], [4.011102, 1.245876, 32.217912], [4.0202, 1.257559, 39.981304], [3.865615, 1.163409, 0.367345], [1.528934, 4.276404, 23.912494], [1.512898, 4.278124, 31.640294], [1.510074, 4.276562, 39.40643], [4.269733, 4.00612, 24.483628], [4.274898, 4.007876, 32.217912], [4.272341, 4.019399, 39.980423], [4.345265, 3.870765, 0.374992], [0.384524, 0.050902, 26.115476], [0.384251, 0.051706, 33.871141], [0.392975, 0.055642, 41.626], [2.383749, 2.792893, 26.115714], [2.377749, 2.813706, 33.871141], [2.382866, 2.823615, 41.636711], [1.256856, 1.506328, 28.345692], [1.249102, 1.516124, 36.101987], [1.260659, 1.520275, 43.852485], [4.018217, 1.239088, 27.775588], [4.011102, 1.245876, 35.52437], [4.030803, 1.265955, 43.270883], [1.519216, 4.272232, 28.338241], [1.512898, 4.278124, 36.101987], [1.514003, 4.289512, 43.863276], [4.281883, 3.997608, 27.768276], [4.274898, 4.007876, 35.52437], [4.277176, 4.02924, 43.271707], [5.130953, 5.351476, 22.209622], [5.14269, 5.466442, 29.992894], [5.139749, 5.472294, 37.755216], [5.142561, 5.484301, 45.507926], [3.148309, 2.70876, 29.99364], [3.146251, 2.710294, 37.755216], [3.183741, 2.695052, 45.521986], [0.001931, -0.012003, 24.169327], [0.0, 0.0, 31.929103], [0.002418, 0.004753, 39.689289], [2.767644, 2.762996, 24.164974], [2.762, 2.762, 31.929103], [2.765131, 2.767435, 39.694284], [2.739778, 2.75185, 0.135368], [0.004119, -0.00603, 28.053122], [0.0, 0.0, 35.813178], [0.004119, 0.009589, 43.553322], [2.767529, 2.752528, 28.052911], [2.762, 2.762, 35.813178], [2.777408, 2.781189, 43.5847], [2.793237, 5.390671, 26.139379], [2.792411, 5.404429, 33.871141], [2.79752, 5.416961, 41.62732], [5.501779, 2.630678, 26.102873], [5.493589, 2.642429, 33.871141], [5.50297, 2.65467, 41.621005], [2.74229, 0.149543, 22.375177], [2.735108, 0.116396, 29.994035], [2.731589, 0.119571, 37.755216], [2.733262, 0.174414, 45.496762], [0.031271, 2.878185, 29.985419], [0.030411, 2.881571, 37.755216], [0.031448, 2.893229, 45.477315]]}}, "run_times": ["r²SCAN relaxation of a strained layer in the DFT code, 4 runs (20 atoms): 33 to 95 s each on 16 vCPUs (AMD EPYC, Intel Xeon).", "r²SCAN bands and permittivity of a strained layer in the DFT code, 2 runs (20 atoms): 65 to 72 s each on 16 vCPUs (AMD EPYC).", "r²SCAN, HSE06, dielectric-dependent hybrid and spin–orbit levels of a strained layer in the DFT code, 2 runs (20 atoms): 107 to 189 s each on 16 vCPUs (AMD EPYC).", "r²SCAN relaxation of the superlattice (120 atoms): 357 s on 16 vCPUs (Intel Xeon)."]}